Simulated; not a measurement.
{"formula": "BiCu2RuO6", "space_group": "C2/c", "property": "relaxed structure and formation energy", "method": {"name": "r²SCAN+U (U = 3 eV on Cu)", "program": "dft", "known_error": "On oxides, oxysalts and halides of mono- and divalent Cu in our tests, each left out of the fit of its elements' energies, it missed measured formation enthalpies by 0.02 eV per atom on average. Its competing phases and elements may have used any of our builds. Put on one zero, their energies agreed within 0.13 meV per atom in nine of ten, but about one magnetic run in fifty ended in another state."}, "notes": ["The values with spin–orbit coupling rest on a further run, with no atom moved and the spins started along c. All the others leave it out. In our tests on four compounds of Pb, formation energies lay 0.12 eV per atom below measured enthalpies on average without the coupling, and 0.03 below with it.", "The hull is built from a list of measured and predicted phases of these elements, in the same method. Most of those were relaxed by a learned potential and then loosely by DFT, which in a few left the potential's cell as it was.", "The energies of the metals with a U, and of O₂, F₂ and Cl₂, each have a shift that is fitted to measured formation enthalpies.", "A label such as O1 counts that element's sites, in the structure's order.", "Our list of phases has no other structure of this formula, so none was compared.", "The magnetic orders were compared without spin–orbit coupling, which is strong on Ru, and can change which is lowest.", "r²SCAN+U can choose the wrong magnetic order, or give one to a crystal that really has none.", "Where Cu is beyond divalent, the gap and the moments can be false: r²SCAN with a U gave both to LaCuO₃, whose films are paramagnetic metals (Wang et al., arXiv:2504.07369, 2025)."], "caution": "Some of these results are doubtful; see the notes after them.", "values": {"formation_energy_eV_per_atom": -0.973, "energy_above_hull_meV_per_atom": 127, "band_gap_eV": 0.54, "gap_is_direct": false, "least_direct_gap_eV": 0.57, "density_g_per_cm3": 6.9, "volume_Å3_per_atom": 12.83, "magnetic_order": "ferrimagnetic", "kind_of_order_is_decided_in_this_method": true, "net_moment_μB_per_formula_unit": 1.0, "formation_energy_with_spin_orbit_eV_per_atom": -0.934, "band_gap_with_spin_orbit_eV": 0.52, "dimensions_of_bonding": 3, "is_polar": false, "nearest_neighbours_Å": {"Cu–O": 1.89, "Ru–O": 1.92, "Bi–O": 2.13}, "neighbours": {"Bi": "4 O (2 at 2.13 and 2 at 2.25 Å) [BiO₄, all to one side, with angles of 71, 82, 94 and 160°]", "Cu": "4 O (2 at 1.89, 1 at 1.94 and 1 at 1.99 Å) [CuO₄, with angles of 93 to 138°]", "Ru": "6 O (2 at 1.92, 2 at 1.96 and 2 at 1.97 Å) [RuO₆ octahedron, angles 81 to 97°]", "O1": "1 Cu at 1.94 Å, 1 Ru at 1.97 Å and 1 Bi at 2.13 Å", "O2": "1 Cu at 1.89 Å, 1 Ru at 1.96 Å (Cu–O–Ru 137°) and 1 Bi at 2.25 Å", "O3": "2 Cu at 1.89 and 1.99 Å and 1 Ru at 1.92 Å"}, "shortest_distances_of_other_pairs_Å": {"Cu–Ru": 3.21, "Bi–Ru": 3.28, "Bi–Cu": 3.33, "Cu–Cu": 3.34}, "lowest_mixture_of_other_formulas": [{"formula": "BiRuO4", "space_group": "P2_1/c", "share_of_atoms": 0.6, "formation_energy_eV_per_atom": -1.292, "structure_is_from": "Alexandria"}, {"formula": "CuO", "space_group": "C2/c", "share_of_atoms": 0.4, "formation_energy_eV_per_atom": -0.813, "structure_is_from": "the Materials Project"}], "energy_above_that_mixture_meV_per_atom": 127}, "structure": {"cell": {"a": 8.789, "b": 10.65, "c": 5.486, "beta": 91.93}, "sites": [["Bi", "4e", 0, 0.1438, 0.25], ["Cu", "8f", 0.1969, 0.4104, 0.3058], ["Ru", "4e", 0, 0.6881, 0.25], ["O", "8f", 0.1085, 0.2943, 0.0677], ["O", "8f", 0.1251, 0.1808, 0.6072], ["O", "8f", 0.1434, 0.4365, 0.6522]], "relaxed_in": "r²SCAN+U (U = 3 eV on Cu)", "before_relaxation": {"source": "a calculated one from the Alexandria database", "space_group": "C2/c", "cell": {"a": 9.602, "b": 9.529, "c": 5.611, "beta": 96.29}, "sites": [["Bi", "4e", 0, 0.0995, 0.25], ["Cu", "8f", 0.1743, 0.4104, 0.3028], ["Ru", "4e", 0, 0.7181, 0.25], ["O", "8f", 0.1078, 0.2694, 0.0675], ["O", "8f", 0.1178, 0.1184, 0.6323], ["O", "8f", 0.1232, 0.4151, 0.6369]]}}, "notes_on_the_results": {"notes": ["DFT reaches this structure both by itself and after a learned potential has taken the relaxation's first steps. No distortion of lower symmetry was looked for, except any that an order of spins or orbitals brings, so the crystal may be unstable against one.", "The crystal's relaxation moved far from the starting structure.", "Through its 4 O, Bi shares edges with 2 Ru, and corners with 4 Cu. Through its 4 O, Cu shares corners with 2 Bi, 2 Cu (Cu–O–Cu 119°) and 4 Ru. Through its 6 O, Ru shares edges with 2 Bi, and corners with 8 Cu.", "The formation energy is relative to rhombohedral Bi, Cu's fitted energy, hcp Ru and O₂'s fitted energy.", "Occupations of the d shells' natural orbitals, out of 1 for each spin, with U = 3 eV on Cu: Cu, majority 0.99 × 4, 0.98 and minority 0.99 × 4, 0.40.", "The electrons with a U may settle in several states, and this is the lowest that a search found in this cell.", "The band gap runs from the top of the valence bands at Γ in the majority spin to the bottom of the conduction bands at the zone-boundary point k = (0.5, 0.5, 0) in the other. The least direct gap within one spin lies at Γ. Here k is in the reciprocal axes of the conventional cell.", "Spin–orbit coupling changes the gap by at most a third, and on average narrows the direct gaps by under a third of the least one, so the bands are taken not to be inverted by it.", "The crystal has moments on Ru, which has no U, and in our tests on such compounds the gap in r²SCAN+U was typically a third of HSE06's."]}, "run_times": {"relaxation_and_ground_state": ["The learned potential PET-MAD, first guess at the structure, which DFT may not use (20 atoms): 12 s on 4 vCPUs (AMD EPYC).", "r²SCAN+U single point, 6 runs (20 atoms, spin-polarised): from 15 s (24 k-points, light settings) to 29 s (48 k-points) on 4 vCPUs (AMD EPYC), summing to 2.0 min.", "r²SCAN+U single point, 29 runs: from 8 s (20 atoms, 120 k-points, light settings) to 49 s (20 atoms, 360 k-points, spin-polarised) on 16 vCPUs, summing to 13 min.", "r²SCAN+U search for the lowest filling of the orbitals, 3 runs (20 atoms, 12 k-points, spin-polarised, light settings): 21 s to 5.2 min each on 4 vCPUs (AMD EPYC), summing to 7.2 min.", "r²SCAN+U relaxation, 7 runs: from 8 s (20 atoms, 54 k-points, spin-polarised, 2 steps) to 87 s (40 atoms, 54 k-points, spin-polarised, 8 steps) on 16 vCPUs (AMD EPYC), summing to 5.4 min.", "r²SCAN+U single point with band energies, 3 runs (20 atoms, spin-polarised): from 9 s (54 k-points, bands at 20 k-points) to 44 s (180 k-points, bands at 134 k-points) on 16 vCPUs (AMD EPYC), summing to 81 s.", "r²SCAN+U+SOC single point with band energies, 2 runs (20 atoms, 54 k-points): 38 s (with a search for the band edges over many further k-points) and 46 s (bands at 20 k-points) on 16 vCPUs (AMD EPYC).", "Together these used 6.2 vCPU-hours."]}}